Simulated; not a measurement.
{"material": "amorphous SiO₂/largely crystalline HfO₂ with an oxide layer of Mg, at 10.9×10¹⁴ cations/cm²", "family": "thinner and thicker dipole layers between amorphous silica and largely crystalline hafnia", "design": {"dopant": "Mg", "codopant": null, "share": 50, "cations": 12}, "added_cations_1e14_per_cm2": {"Mg": 10.88}, "method": "Learned potentials made this structure. NEP89 quenched the two films, and PET-MAD relaxed them, and then, with every mass set to 25 u, melted the middle of the stack at 5000 K, held it at 3200 K for 4.5 ps, cooled it to 1400 K in 9 ps and then to 100 K, and relaxed it. r²SCAN at 500 eV (PAW, Γ point, dipole correction) then relaxed it for up to 12 steps, towards 0.12 eV/Å. Atoms tagged 0 stayed where the potentials put them, and those tagged 2 moved as one body. The undoped stacks' and crystalline oxides' values were calculated beforehand in the DFT code, with the same PAW files. A threshold shift is the vacuum step of a blank, which is the same stack with a layer of HfO₂, less this stack's. The blank's layer has as many cations as this one. What HSE06 adds to the blank is taken from a blank with eight. No cell was tested for whether bonds still join the silica to the hafnia.", "check_against_measurements": "At this dose the method failed its check. With La, Al and Y, mean shifts from the blank were 0.37 V off, where predicting no shift gives 0.29, though the three came out in the measured order. From the stack with no layer, which wasn't the check's zero, they were 0.20 V off. The measured values were interpolated or scaled from other doses, and the other elements and quantities are unchecked at this one. Measured with Mg alone, in other stacks: −0.2 V (Ritzenthaler et al., ICICDT 2015) and −0.5 V (Sato et al., VLSI Symposium 2008), both at unknown doses.", "limits": "There is no silicon channel, gate metal or fixed charge, and the layer was put at the interface by hand. The potentials have no explicit long-range electrostatics. PET-MAD's energies favour large dipoles more than r²SCAN's do, so it probably exaggerates differences between layers. The slab's free faces can set its gap. The melt's height is fixed by an assumed volume for each oxide, which the added thickness mostly repeats.", "note": "This is one small glass. Its step scatters from glass to glass by 0.6 to 1.2 V, depending on the layer, so only the mean of many is a prediction. A state's shares are as the DFT code divides it among the atoms, and another division would give other shares.", "zero_of_the_shifts": "The blank only adds HfO₂ to HfO₂, which should shift nothing, yet its vacuum step lies 0.41 ± 0.05 V from that of the stack with no layer, for an unknown cause. So the zero of these shifts is unsure by about that much, and those from the blank were mostly more negative than the measured ones.", "threshold_shift_of_all_cells_V": {"mean": -0.498, "standard_error": 0.091, "cells": 128, "mean_from_the_stack_with_no_layer": -0.088}, "r2SCAN": {"vacuum_step_hafnia_less_silica_eV": 0.609, "slab_gap_eV": 2.789, "highest_filled_state_shares": {"Si": 0.0, "O": 0.96, "Hf": 0.04, "Mg": 0.0}, "lowest_empty_state_shares": {"Si": 0.41, "O": 0.56, "Hf": 0.0, "Mg": 0.03}, "threshold_shift_V": -2.332, "largest_force_left_eV_per_angstrom": 0.053, "dopants": {"Mg": {"effective_coordination_number": 4.48, "oxygen_bond_angstrom": 2.04, "share_of_its_oxygens_on_Si": 0.54, "share_of_its_oxygens_on_Hf": 0.65}}, "Si_O_Si_bridges": 36, "oxygens_on_one_Si": 23, "O_O_bonds": 0}, "structure_from_the_learned_potentials": {"cell_angstrom": [10.5, 10.5, 29.0], "elements": "Si Si O O Si O O Si O Si Si Si O O O O Si Si O O O O Si O O O O O Si O Si O O O O O Si O Si O Si O O O O O O O O O Si O Si Si Si Si O Si O O O O O Si Si O O O O O O Si O O O O O O Hf O O O O O Hf O O Hf O Hf O O Hf O O O Hf Hf O Hf Hf O O Hf O O O O Hf Hf O Hf Hf Hf O O O O Hf O O O O O O O Hf O Hf Hf O O Hf O O O O Hf Hf Hf O Hf O O Mg Mg Mg O O Mg Mg O O Mg Mg O O Mg O O Mg Mg O O Mg O O Mg", "tags": "100111101110010111010010101001011010100111000111111010001110000100111010112212212112222221111121121222211212222121211112221111112122212121211122111111111111111111111111", "positions_angstrom": [[4.869, 5.176, 16.137], [10.06, 7.42, 6.436], [2.42, 7.739, 7.575], [3.901, 8.379, 9.976], [1.613, 1.464, 14.953], [0.672, 3.546, 9.502], [4.577, 6.529, 11.534], [6.4, 3.985, 6.983], [5.726, 0.759, 11.154], [1.749, 1.553, 12.154], [6.843, 0.921, 14.806], [7.18, 6.887, 6.13], [9.618, 8.591, 7.488], [4.379, 8.983, 12.661], [2.889, 2.609, 8.499], [0.473, 9.396, 9.986], [10.465, 3.871, 10.906], [7.61, 4.423, 9.774], [6.654, 5.325, 6.04], [0.221, 5.268, 11.514], [2.307, 5.9, 5.779], [6.117, 7.909, 5.399], [4.288, 4.948, 11.631], [0.992, 3.598, 6.973], [4.209, 4.316, 10.111], [8.722, 7.001, 5.57], [9.033, 7.856, 11.214], [6.251, 1.048, 8.547], [8.091, 9.01, 7.853], [5.393, 4.216, 12.552], [3.432, 8.661, 8.425], [1.99, 0.74, 10.774], [3.221, 1.98, 12.634], [0.709, 1.144, 8.42], [8.865, 3.778, 10.525], [4.889, 4.062, 7.552], [7.669, 7.661, 10.385], [2.571, 5.163, 8.253], [4.986, 8.916, 6.024], [0.757, 8.209, 12.429], [1.475, 0.052, 9.391], [9.382, 10.263, 12.071], [0.806, 8.001, 5.532], [0.138, 6.085, 7.197], [6.625, 2.439, 6.402], [6.869, 7.553, 15.704], [6.541, 3.192, 10.228], [4.001, 3.812, 15.819], [8.451, 1.053, 14.944], [7.421, 6.042, 10.084], [4.754, 8.112, 11.374], [2.778, 10.134, 8.418], [10.244, 8.996, 11.442], [1.266, 2.675, 8.308], [3.678, 4.028, 8.619], [6.469, 0.862, 6.922], [2.89, 4.837, 12.393], [7.957, 6.968, 14.643], [6.404, 4.584, 15.763], [7.447, 4.266, 8.182], [7.717, 10.283, 6.866], [4.834, 8.659, 7.631], [3.55, 8.438, 5.338], [6.159, 1.678, 10.009], [1.484, 5.181, 7.028], [7.299, 7.582, 7.616], [0.425, 2.555, 11.867], [7.797, 9.037, 9.426], [6.367, 10.063, 13.991], [5.354, 0.035, 5.997], [7.161, 6.122, 13.515], [2.321, 7.546, 5.96], [0.622, 1.028, 16.163], [1.075, 0.771, 13.494], [3.527, 4.3, 23.611], [5.972, 7.794, 23.659], [9.983, 8.007, 19.547], [6.292, 6.042, 21.847], [7.409, 0.794, 22.127], [0.224, 2.531, 19.008], [3.571, 6.039, 21.65], [2.542, 6.223, 17.808], [10.462, 5.542, 18.801], [8.826, 9.542, 21.65], [7.41, 4.293, 22.133], [8.78, 7.794, 23.607], [3.526, 0.795, 23.602], [2.161, 7.791, 22.128], [5.968, 0.79, 23.652], [0.36, 7.739, 14.628], [7.597, 0.847, 19.984], [1.083, 6.026, 14.19], [2.872, 7.859, 16.497], [6.031, 1.004, 16.222], [8.774, 0.796, 23.603], [4.668, 0.439, 18.485], [4.128, 1.998, 16.86], [10.074, 6.042, 23.236], [0.53, 7.481, 16.641], [2.161, 4.293, 22.133], [4.826, 9.54, 23.23], [6.291, 2.544, 21.844], [1.046, 9.543, 21.849], [6.608, 0.974, 18.237], [8.845, 3.44, 13.746], [5.971, 4.289, 23.662], [7.836, 6.148, 17.844], [8.82, 2.547, 21.65], [4.823, 6.04, 23.238], [2.158, 0.794, 22.131], [3.57, 2.55, 21.652], [6.974, 4.103, 13.825], [7.412, 7.792, 22.132], [3.569, 9.521, 19.487], [1.042, 6.041, 21.841], [2.201, 0.483, 19.969], [10.373, 4.019, 16.598], [5.176, 5.54, 17.77], [1.141, 0.76, 18.28], [8.778, 4.3, 23.608], [3.574, 9.54, 21.646], [1.041, 2.542, 21.841], [1.438, 3.031, 14.574], [4.836, 7.845, 19.186], [2.43, 7.7, 20.013], [9.817, 0.162, 18.5], [1.177, 4.071, 18.285], [7.407, 7.793, 19.921], [10.073, 9.541, 23.238], [6.996, 4.256, 18.035], [0.722, 7.79, 23.658], [0.717, 0.794, 23.66], [4.823, 2.542, 23.237], [2.463, 4.513, 19.872], [0.721, 4.29, 23.658], [7.676, 4.254, 19.872], [3.53, 7.793, 23.601], [6.387, 7.752, 17.808], [10.072, 2.543, 23.235], [3.648, 6.118, 19.495], [8.047, 2.499, 17.739], [8.7, 9.394, 19.574], [6.297, 9.541, 21.839], [8.82, 6.044, 21.65], [3.189, 3.616, 13.886], [8.908, 2.475, 19.7], [9.539, 1.516, 13.227], [8.807, 8.246, 14.056], [9.166, 6.056, 15.188], [1.551, 6.278, 12.336], [8.852, 6.292, 19.712], [3.172, 1.113, 15.287], [4.206, 6.413, 15.361], [10.458, 4.457, 14.604], [7.769, 9.299, 12.766], [4.742, 8.574, 16.671], [2.171, 8.59, 14.876], [9.465, 2.166, 16.394], [5.516, 2.855, 18.125], [2.261, 9.36, 17.9], [9.708, 5.922, 17.007], [5.255, 8.365, 14.716], [6.195, 2.117, 13.902], [2.436, 2.376, 17.73], [4.744, 0.58, 12.851], [7.284, 9.545, 17.951], [6.447, 8.244, 11.32], [0.967, 7.356, 18.649]]}, "structure_after_r2SCAN": {"cell_angstrom": [10.5, 10.5, 29.0], "elements": "Si Si O O Si O O Si O Si Si Si O O O O Si Si O O O O Si O O O O O Si O Si O O O O O Si O Si O Si O O O O O O O O O Si O Si Si Si Si O Si O O O O O Si Si O O O O O O Si O O O O O O Hf O O O O O Hf O O Hf O Hf O O Hf O O O Hf Hf O Hf Hf O O Hf O O O O Hf Hf O Hf Hf Hf O O O O Hf O O O O O O O Hf O Hf Hf O O Hf O O O O Hf Hf Hf O Hf O O Mg Mg Mg O O Mg Mg O O Mg Mg O O Mg O O Mg Mg O O Mg O O Mg", "tags": "100111101110010111010010101001011010100111000111111010001110000100111010112212212112222221111121121222211212222121211112221111112122212121211122111111111111111111111111", "positions_angstrom": [[4.724, 5.115, 16.043], [10.06, 7.42, 6.436], [2.42, 7.739, 7.575], [3.87, 8.377, 9.966], [1.508, 1.392, 14.866], [0.658, 3.563, 9.472], [4.486, 6.54, 11.535], [6.4, 3.985, 6.983], [5.67, 0.75, 11.142], [1.698, 1.566, 12.109], [6.752, 0.931, 14.734], [7.18, 6.887, 6.13], [9.618, 8.591, 7.488], [4.311, 8.999, 12.642], [2.889, 2.609, 8.499], [0.447, 9.394, 9.952], [10.426, 3.884, 10.866], [7.569, 4.421, 9.775], [6.654, 5.325, 6.04], [0.168, 5.305, 11.415], [2.307, 5.9, 5.779], [6.117, 7.909, 5.399], [4.219, 4.956, 11.618], [0.992, 3.598, 6.973], [4.199, 4.348, 10.092], [8.722, 7.001, 5.57], [9.0, 7.83, 11.14], [6.251, 1.048, 8.547], [8.091, 9.01, 7.853], [5.336, 4.205, 12.48], [3.432, 8.661, 8.425], [1.978, 0.745, 10.742], [3.155, 2.023, 12.593], [0.709, 1.144, 8.42], [8.835, 3.756, 10.472], [4.889, 4.062, 7.552], [7.611, 7.652, 10.37], [2.571, 5.163, 8.253], [4.986, 8.916, 6.024], [0.684, 8.199, 12.378], [1.464, 0.042, 9.379], [9.304, 10.252, 11.998], [0.806, 8.001, 5.532], [0.138, 6.085, 7.197], [6.625, 2.439, 6.402], [6.725, 7.516, 15.597], [6.502, 3.184, 10.207], [3.844, 3.755, 15.762], [8.359, 1.06, 14.867], [7.354, 6.034, 10.071], [4.697, 8.113, 11.375], [2.778, 10.134, 8.418], [10.183, 8.986, 11.394], [1.266, 2.675, 8.308], [3.678, 4.028, 8.619], [6.469, 0.862, 6.922], [2.808, 4.83, 12.344], [7.811, 6.937, 14.538], [6.256, 4.54, 15.653], [7.447, 4.266, 8.182], [7.717, 10.283, 6.866], [4.834, 8.659, 7.631], [3.55, 8.438, 5.338], [6.112, 1.673, 10.007], [1.484, 5.181, 7.028], [7.299, 7.582, 7.616], [0.381, 2.563, 11.803], [7.749, 9.045, 9.412], [6.288, 10.071, 13.929], [5.354, 0.035, 5.997], [7.034, 6.114, 13.384], [2.321, 7.546, 5.96], [0.498, 0.928, 16.042], [1.005, 0.726, 13.386], [3.319, 4.224, 23.49], [5.764, 7.718, 23.537], [9.793, 7.919, 19.439], [6.084, 5.966, 21.725], [7.201, 0.718, 22.005], [0.007, 2.438, 18.829], [3.363, 5.963, 21.529], [2.362, 6.138, 17.689], [10.273, 5.443, 18.696], [8.618, 9.466, 21.528], [7.202, 4.217, 22.011], [8.572, 7.718, 23.486], [3.318, 0.719, 23.48], [1.952, 7.715, 22.007], [5.759, 0.714, 23.53], [0.214, 7.677, 14.566], [7.434, 0.772, 19.865], [0.95, 5.965, 14.122], [2.733, 7.783, 16.406], [5.906, 0.995, 16.123], [8.566, 0.72, 23.482], [4.491, 0.375, 18.378], [3.971, 1.929, 16.81], [9.866, 5.966, 23.114], [0.332, 7.411, 16.55], [1.953, 4.217, 22.011], [4.617, 9.464, 23.109], [6.083, 2.468, 21.723], [0.838, 9.467, 21.727], [6.437, 0.897, 18.141], [8.746, 3.42, 13.564], [5.763, 4.213, 23.541], [7.669, 6.076, 17.728], [8.611, 2.471, 21.529], [4.615, 5.964, 23.117], [1.949, 0.718, 22.01], [3.362, 2.474, 21.53], [6.892, 4.097, 13.743], [7.204, 7.716, 22.011], [3.381, 9.448, 19.385], [0.834, 5.965, 21.72], [1.999, 0.397, 19.85], [10.214, 3.951, 16.474], [5.013, 5.484, 17.665], [0.966, 0.656, 18.162], [8.57, 4.224, 23.487], [3.366, 9.464, 21.524], [0.832, 2.466, 21.72], [1.289, 2.959, 14.491], [4.633, 7.776, 19.064], [2.231, 7.631, 19.889], [9.638, 0.055, 18.329], [1.006, 3.988, 18.171], [7.202, 7.726, 19.772], [9.865, 9.465, 23.116], [6.82, 4.186, 17.942], [0.514, 7.714, 23.537], [0.508, 0.718, 23.538], [4.614, 2.466, 23.116], [2.271, 4.44, 19.747], [0.513, 4.214, 23.537], [7.476, 4.196, 19.772], [3.322, 7.717, 23.479], [6.22, 7.682, 17.724], [9.864, 2.467, 23.114], [3.452, 6.051, 19.396], [7.868, 2.445, 17.645], [8.525, 9.318, 19.452], [6.088, 9.465, 21.717], [8.612, 5.968, 21.528], [3.02, 3.642, 13.877], [8.716, 2.428, 19.596], [9.474, 1.517, 13.164], [8.685, 8.216, 13.979], [8.988, 5.979, 15.073], [1.483, 6.287, 12.301], [8.666, 6.214, 19.598], [3.07, 1.052, 15.184], [4.064, 6.34, 15.249], [10.311, 4.4, 14.508], [7.688, 9.335, 12.734], [4.581, 8.529, 16.56], [2.014, 8.529, 14.797], [9.356, 2.078, 16.391], [5.341, 2.801, 18.046], [2.103, 9.29, 17.779], [9.521, 5.838, 16.902], [5.13, 8.376, 14.642], [6.112, 2.112, 13.807], [2.251, 2.286, 17.615], [4.672, 0.638, 12.851], [7.107, 9.482, 17.833], [6.385, 8.239, 11.292], [0.773, 7.259, 18.537]]}, "run_times": ["melt and quench of 2 cells with the learned potential PET-MAD, 64 runs (168 atoms): 2,048 to 5,435 s each on 4 vCPUs (AMD EPYC, Intel Xeon).", "r²SCAN relaxation, 128 runs (168 atoms): 111 to 1,016 s each on 16 vCPUs (AMD EPYC, Intel Xeon).", "HSE06 single point, 4 runs (168 atoms): 385 to 671 s each on 16 vCPUs (AMD EPYC, Intel Xeon)."]}